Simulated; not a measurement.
{"formula": "Sr2MgMoO6", "space_group": "P2_1/c", "property": "spin–orbit splittings at the band edges", "method": {"name": "r²SCAN with spin–orbit coupling", "program": "dft", "known_error": "In our tests on 11 semiconductors with no atom heavier than tellurium, r²SCAN's split-off energies were typically 5% under the measured ones (in Carrier and Wei, arXiv:cond-mat/0403409), while its gaps are usually too narrow, and its spin splittings have had only one test against measurement (Sakano et al., arXiv:1205.3005)."}, "notes": ["The bands, and so the gap, were made self-consistent with spin–orbit coupling, with no atom moved.", "The crystal has an inversion, which with time reversal keeps every level twofold, so no band's spins are split.", "Coordinates of k are in the reciprocal axes of the conventional cell.", "The remaining notes are on the crystal's structure and ground state.", "The gap in r²SCAN is typically 20 to 30% too narrow, by our tests."], "values": {"r²SCAN_gap_without_the_coupling_eV": 2.58, "r²SCAN_gap_with_the_coupling_eV": 2.58, "valence_top_at": "near k = (0, 0, 0.33)", "conduction_bottom_at": "Γ", "valence_spin_splitting_meV": 0, "valence_spin_splitting_coefficient_α_eV_Å": 0, "conduction_spin_splitting_meV": 0, "conduction_spin_splitting_coefficient_α_eV_Å": 0}, "measured": ["Measured on Sr2MgMoO6 (I4/m): band gap 2.7 eV (powder, diffuse reflectance)."], "structure": {"cell": {"a": 5.603, "b": 5.577, "c": 9.662, "beta": 125.38}, "sites": [["Sr", "4e", 0.2519, 0.0085, 0.7498], ["Mg", "2a", 0, 0, 0], ["Mo", "2d", 0.5, 0, 0.5], ["O", "4e", 0.2129, 0.003, 0.2593], ["O", "4e", 0.2712, 0.7288, 0.0239], ["O", "4e", 0.2966, 0.2457, 0.0241]], "relaxed_in": "r²SCAN", "starting_structure": "a calculated one from the Alexandria database"}, "ground_state": {"method": "r²SCAN", "program": "dft", "energy_above_hull_meV_per_atom": 0, "magnetic_order": "none"}, "notes_on_the_results": {"notes": ["Without the coupling, neither edge is a threefold level that lies clear of the other bands, so no split-off energy is given."]}, "run_times": {"this_property": ["r²SCAN+SOC single point with band energies (20 atoms, 36 k-points, with a search for the band edges over many further k-points): 13 s on 16 vCPUs (AMD EPYC)."]}}